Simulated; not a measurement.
{"formula": "CaZn2", "space_group": "P6_3/mmc", "property": "orbital make-up of the electronic states", "method": {"name": "r²SCAN, with Löwdin's projections of the states", "program": "our DFT code", "known_error": "In our tests on 61 crystals, our DFT code and VASP agreed within 0.05 eV on a centre and 1 point on a share nine times in ten, but another choice of orbitals often changes a share by 10 to 60% of itself, and typically moves a centre by 0.1 eV, or by 0.3 for an early metal's d and 0.7 for a metal's p."}, "notes": ["Our DFT code projects the states on free atoms' orbitals, made orthogonal by Löwdin's method, and our own script averages over energy, so counts and shares are approximate.", "A shell's centre is the mean energy of the middle 80% of its filled states, over all its element's atoms, and its marks are the means around their 10% and 90% points. Its count includes its share of the bonds, so a formally empty shell has one too.", "In our tests against measurement (in arXiv:1505.05245 and arXiv:2007.11150), r²SCAN put the d states of Zn and Cd 1.6 to 3.2 eV too high.", "Energies are from the Fermi level, and states are counted down to −17 eV. A shell may have gaps between its marks, so its centre is a mean and needn't be a level. Weight in a distant band can pull a mark far out, and the centre too.", "Densities of states are of both spins, and are converged to about 5%, except beside narrow peaks and in dips. Those at the Fermi level are averaged over about 0.1 eV, so beside a steep edge they take in its tail.", "The empty d shell of Ca is projected on for the shares, and not for the counts.", "The d shell of Ca is wide enough to take in part of the neighbours' states, so its weight at the Fermi level can be too high.", "The remaining notes are on the crystal's structure and ground state.", "A real form can lie above another if it is made at high pressure or temperature. DFT can also misrank two forms, as r²SCAN puts rutile above anatase, and hcp Co above bcc."], "caution": "Some of these results are doubtful; see the notes after them.", "values": {"filled_shells": {"Zn 3d": {"electrons_per_atom": 10.0, "centre_eV": -7.32, "lower_mark_eV": -7.7, "upper_mark_eV": -7.0}}, "states_at_the_fermi_level_per_eV_per_atom": 0.43, "mean_states_per_eV_per_atom_in_ranges_from_the_fermi_level": {"−1.5 to 0 eV": 0.45, "−0.3 to 0 eV": 0.49, "0 to 0.3 eV": 0.37, "0 to 1.5 eV": 0.43}, "shares_at_the_fermi_level_percent": {"Ca 3d": 41, "Zn 3d": 1, "the rest": 57}, "states_at_the_fermi_level_per_eV_per_atom_of_its_element": {"Ca 3d": 0.54, "Zn 3d": 0.007}}, "structure": {"cell": {"a": 5.534, "c": 8.808}, "sites": [["Ca", "4f", "1/3", "2/3", 0.0577], ["Zn", "2a", 0, 0, 0], ["Zn", "6h", 0.8351, 0.6702, 0.25]], "relaxed_in": "r²SCAN", "starting_structure": "a calculated one from the Materials Project"}, "ground_state": {"method": "r²SCAN", "program": "our DFT code", "energy_above_hull_meV_per_atom": 21, "magnetic_order": "none"}, "notes_on_the_results": {"notes": ["Within 1.5 eV of the Fermi level the density of states, per eV and atom and averaged over about 0.1 eV, is highest (0.59) at +1.30 eV. Within 1.5 eV of the Fermi level it is lowest (0.28) at the lower end of that range.", "The rest of the states lies in shells that aren't named, such as most elements' outer s, or in no orbital, as between the atoms. At the Fermi level it is so large that the named shells are a poor description. Most metals' empty p shells aren't projected on, so their neighbours' counts and shares take in part of that weight.", "The remaining notes are on the crystal's structure and ground state.", "The crystal lies 21 meV per atom above another structure of this formula, one from the Materials Project in space group Imma."]}, "run_times": {"this_property": ["Our DFT code, r²SCAN single point with density of states, 2 runs (12 atoms, 256 k-points, 1,568-point k-mesh for the density of states): 17 to 18 s each on 16 vCPUs (AMD EPYC).", "Of these, the runs added for the analysis of the shells (methods run: r²SCAN) used 4.8 vCPU-minutes.", "Of these, the runs added for the analysis of the Fermi level (methods run: r²SCAN) used 4.5 vCPU-minutes.", "A calculation may also rest on runs that weren't added for it."]}}